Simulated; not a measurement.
{"formula": "Rb2HfO2(OH)2", "space_group": "C2/m", "property": "spin–orbit splittings at the band edges", "method": {"name": "r²SCAN with spin–orbit coupling", "program": "dft", "known_error": "In our tests on 11 semiconductors with no atom heavier than tellurium, r²SCAN's split-off energies were typically 5% under the measured ones (in Carrier and Wei, arXiv:cond-mat/0403409), while its gaps are usually too narrow, and its spin splittings have had only one test against measurement (Sakano et al., arXiv:1205.3005)."}, "notes": ["The bands, and so the gap, were made self-consistent with spin–orbit coupling, with no atom moved.", "The crystal has an inversion, which with time reversal keeps every level twofold, so no band's spins are split.", "Coordinates of k are in the reciprocal axes of the conventional cell.", "The remaining notes are on the crystal's structure and ground state.", "The gap in r²SCAN is typically 20 to 30% too narrow, by our tests."], "values": {"r²SCAN_gap_without_the_coupling_eV": 4.51, "r²SCAN_gap_with_the_coupling_eV": 4.51, "valence_top_at": "near k = (0.78, 0, 0.17)", "conduction_bottom_at": "Γ", "valence_spin_splitting_meV": 0, "valence_spin_splitting_coefficient_α_eV_Å": 0, "conduction_spin_splitting_meV": 0, "conduction_spin_splitting_coefficient_α_eV_Å": 0}, "structure": {"cell": {"a": 13.521, "b": 6.183, "c": 3.179, "beta": 101.84}, "sites": [["Rb", "4i", 0.363, 0, 0.9086], ["Hf", "2a", 0, 0, 0], ["O", "4h", 0, 0.2184, 0.5], ["O", "4i", 0.1637, 0, 0.1646], ["H", "4i", 0.1712, 0, 0.4736]], "relaxed_in": "r²SCAN", "starting_structure": "a calculated one from the Alexandria database"}, "ground_state": {"method": "r²SCAN", "program": "dft", "energy_above_hull_meV_per_atom": 37, "magnetic_order": "none"}, "notes_on_the_results": {"notes": ["Without the coupling, neither edge is a threefold level that lies clear of the other bands, so no split-off energy is given."]}, "run_times": {"this_property": ["r²SCAN+SOC single point with band energies (9 atoms, 75 k-points, with a search for the band edges over many further k-points): 5 s on 16 vCPUs (AMD EPYC)."]}}